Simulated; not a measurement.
{"formula": "PbMgSn2Br8", "space_group": "P2/m", "property": "band gap", "method": {"name": "HSE06, without phonons or spin–orbit coupling, but for the values that name the coupling", "program": "dft", "known_error": "In our tests on ten halides of Tl or Pb, HSE06 without spin–orbit coupling missed the measured gap by 0.3 eV on average, either way."}, "notes": ["HSE06's band edges were sought on its k-mesh, at points where the ground state's bands lie at or near their edges, and where its own levels pointed to a narrower gap. So a place that symmetry doesn't fix is usually taken from those bands, and is only rough.", "The change that spin–orbit coupling makes to the gap is from HSE06 made self-consistent with it.", "In our tests on five halides of Tl or Pb, HSE06's gap with the coupling was 0.4 to 1.0 eV narrower than the measured one.", "Coordinates of k are in the reciprocal axes of the conventional cell."], "values": {"band_gap_eV": 3.04, "gap_type": "indirect", "valence_top_at": "zone-boundary point k = (0.5, 0, 0)", "conduction_bottom_at": "near k = (0.22, 0.48, 0.23)", "least_direct_gap_eV": 3.2, "least_direct_gap_at": "near k = (0.23, 0.48, 0.18)", "band_gap_with_spin_orbit_eV": 2.7, "gap_type_with_spin_orbit": "indirect, but nearly direct", "least_direct_gap_with_spin_orbit_eV": 2.72}, "structure": {"cell": {"a": 6.567, "b": 8.587, "c": 6.935, "beta": 90.47}, "sites": [["Pb", "1a", 0, 0, 0], ["Mg", "1b", 0, 0.5, 0], ["Sn", "2l", 0.5, 0.2627, 0.5], ["Br", "2m", 0.2533, 0, 0.6421], ["Br", "2n", 0.2255, 0.5, 0.673], ["Br", "4o", 0.2415, 0.2759, 0.1446]], "relaxed_in": "r²SCAN+rVV10", "starting_structure": "a calculated one from the Alexandria database"}, "ground_state": {"method": "r²SCAN+rVV10", "program": "dft", "energy_above_hull_meV_per_atom": 64, "band_gap_eV": 2.63, "band_gap_with_spin_orbit_eV": 2.27, "magnetic_order": "none"}, "run_times": {"this_property": ["HSE06 single point with band energies, 2 runs (12 atoms): 8 s (12 k-points, bands at 3 k-points) and 39 s (36 k-points, bands at 8 k-points) on 16 vCPUs.", "HSE06+SOC single point with band energies (12 atoms, 12 k-points, bands at 3 k-points): 51 s on 16 vCPUs (AMD EPYC).", "Together these used 26 vCPU-minutes."]}}